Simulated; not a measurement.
{"formula": "GeS", "space_group": "Pnma", "property": "relaxed structure and formation energy", "method": {"name": "r²SCAN+rVV10", "program": "dft", "known_error": "On layered crystals in our tests, it missed measured formation enthalpies by 0.08 eV per atom and volumes by 1.9% on average. Its competing phases and elements may have used one too. Put on one zero, their energies agreed within 0.13 meV per atom in nine of ten, but about one magnetic run in fifty ended in another state."}, "notes": ["A learned potential took the relaxation's first steps, and DFT finished it. No distortion of lower symmetry was looked for, except any that an order of spins or orbitals brings, so the crystal may be unstable against one.", "The hull is built from a list of measured and predicted phases of these elements, in the same method. Most of those were relaxed by a learned potential and then loosely by DFT, which in a few left the potential's cell as it was.", "The formation energy is relative to diamond Ge and orthorhombic S₈.", "The gap in r²SCAN+rVV10 is typically 20 to 30% too narrow, by our tests."], "structure": {"cell": {"a": 10.573, "b": 3.605, "c": 4.424}, "sites": [["Ge", "4c", 0.1244, 0.25, 0.1302], ["S", "4c", 0.3476, 0.25, 0.9902]], "relaxed_in": "r²SCAN+rVV10", "before_relaxation": {"source": "a measured one from the Crystallography Open Database", "space_group": "Pnma", "cell": {"a": 10.47, "b": 3.641, "c": 4.297}, "sites": [["Ge", "4c", 0.122, 0.25, 0.127], ["S", "4c", 0.3491, 0.25, 0.9989]]}}, "values": {"formation_energy_eV_per_atom": -0.28, "energy_above_hull_meV_per_atom": 20, "cohesive_energy_eV_per_atom": 3.85, "band_gap_eV": 1.29, "gap_is_direct": true, "least_direct_gap_eV": 1.29, "density_g_per_cm3": 4.12, "volume_Å3_per_atom": 21.08, "magnetic_order": "none", "dimensions_of_bonding": 2, "is_polar": false, "nearest_neighbours_Å": {"Ge–S": 2.42}, "neighbours": {"Ge": "3 S (2 at 2.42 and 1 at 2.44 Å) [GeS₃ trigonal pyramid]", "S": "3 Ge (2 at 2.42 and 1 at 2.44 Å)"}, "shortest_distances_of_other_pairs_Å": {"Ge–Ge": 3.39}, "lowest_mixture_of_other_formulas": [{"formula": "GeS2", "space_group": "I-42d", "share_of_atoms": 0.75, "formation_energy_eV_per_atom": -0.399, "structure_is_from": "the Materials Project"}, {"formula": "Ge", "share_of_atoms": 0.25}], "energy_above_that_mixture_meV_per_atom": 20}, "measured": ["Measured at an unlisted temperature: a = 10.470 Å, b = 3.641 Å and c = 4.297 Å (Bissert and Hesse, Acta Crystallographica B 34, 1322, 1978; COD 2107064). The relaxed volume is 2.9% larger. In the measured cell, the relaxed fractional coordinates put every atom within 0.05 Å of its measured place.", "The measured band gap is 1.69 eV, an indirect gap, extrapolated to 0 K, by optical absorption, on an exfoliated flake, taken here to be of the form with space group Pnma (Tołłoczko et al., Materials Advances, 2020).", "The measured least direct gap is 1.7 eV, at 20 K, by photoreflectance, on an as-grown bulk sample (Tołłoczko et al., Materials Advances, 2020).", "The measured static permittivity is 25.1, along c, on a bulk crystal (quoted by Jadczak et al., The Journal of Physical Chemistry Letters, 2023). In this crystal's measurements the axes have been renamed where needed, so that they should be the calculated cell's. The papers may name them otherwise.", "The measured electronic permittivity is 14.8, along c, on a bulk crystal (quoted by Jadczak et al., The Journal of Physical Chemistry Letters, 2023). In this crystal's measurements the axes have been renamed where needed, so that they should be the calculated cell's. The papers may name them otherwise.", "The measured ionisation energy is 5.74 eV, with a little GeS₂ on the surface, by x-ray photoemission, on a bulk crystal (Smiles et al., 2021).", "The measured elastic constant C₁₁ is 69 ± 7 GPa, for compression across the layers, by time-domain Brillouin scattering, on a single crystal (Al-Basheer et al., ACS Omega, 2024). In this crystal's measurements the axes have been renamed where needed, so that they should be the calculated cell's. The papers may name them otherwise.", "A measured gap includes the effects of vibrations and of spin–orbit coupling, which usually narrow it, and an optical one is lower again by the exciton's binding. Where the gap is indirect, a value that isn't said to be direct or indirect may be the lowest direct gap.", "Measured: band gap 1.65 eV.", "Measured: band gap 1.65 eV (orthorhombic, direct).", "Measured: band gap 1.8 eV (orthorhombic).", "Measured: cohesive energy 3.71 eV per atom (heats of formation).", "Measured: cohesive energy 715 kJ/mol (heats of formation).", "Measured: density 4.24 g/cm³ (orthorhombic, single crystal, calculated from X-ray cell).", "Measured: density 4.24 g/cm³ (orthorhombic).", "Measured: formation enthalpy -0.358 eV/atom (orthorhombic).", "Measured: formation enthalpy -69 kJ/mol, or -0.358 eV/atom (298 K).", "Measured: formation enthalpy -69 kJ/mol, or -0.358 eV/atom (orthorhombic).", "Measured: smallest direct gap 1.59 eV (single crystal, 295 K, photoreflectance).", "Measured: smallest direct gap 1.6 eV (single crystal, room-temperature absorption).", "Measured: volume 20.48 Å³/atom (diffraction)."], "notes_on_the_results": {"notes": ["Through its 3 S, Ge shares corners with 6 Ge (Ge–S–Ge 96 to 107°).", "The strongest bonds, judged by their lengths, form layers, and the shortest contact between those is Ge–S at 3.37 Å.", "Learned potentials relaxed some other structures of this formula and put them higher, and DFT didn't calculate them. The nearest are in space groups Cmcm, R3m and P4/nmm, and are estimated to lie about 75, 80 and 90 meV per atom higher.", "The relaxed crystal is itself among the listed phases, one from the Materials Project, and the Materials Project or the COD lists a sample in its space group.", "No moments survive from a start with parallel spins.", "The band gap is direct, at Γ."]}, "run_times": {"relaxation_and_ground_state": ["r²SCAN+rVV10 single point (8 atoms, 60 k-points, spin-polarised): 9 s on 4 vCPUs (Intel Xeon 6975P-C).", "r²SCAN+rVV10 relaxation, 2 runs (8 atoms): 16 s (60 k-points, 9 steps) and 24 s (240 k-points, 7 steps) on 4 vCPUs (Intel Xeon 6975P-C).", "r²SCAN+rVV10 single point with band energies, 2 runs (8 atoms, 60 k-points): 5 s (bands at 14 k-points) and 10 s (bands at 100 k-points) on 4 vCPUs (Intel Xeon 6975P-C).", "Together these used 4.3 vCPU-minutes."]}}